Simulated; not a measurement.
{"formula": "K2SrPa2O7", "space_group": "I4/mmm", "property": "effective masses", "method": {"name": "r²SCAN without spin–orbit coupling or phonons, as the bare bands' conductivity masses, averaged over each edge's carriers at 300 K", "program": "The DFT code and BoltzTraP2 26.3.1"}, "notes": ["A carrier's mass is the harmonic mean over directions.", "The distance to the next band is the least at one k-point, among the states within 0.1 eV of the edge.", "A density-of-states mass gives the effective density of states at 300 K, and can lie under the conductivity mass where a band isn't parabolic.", "Values are capped at 50 mₑ. A heavier mass is only rough, and the interpolation's noise can make it far too light.", "In reality an actinide's 5f bands are much changed by spin–orbit coupling and by correlation, which are left out, so the figures for any edge that is made of them are only a rough guide.", "Coordinates of k are in the reciprocal axes of the conventional cell.", "The remaining notes are on the crystal's structure and ground state.", "Few compounds of Pa have been made, so a missing competing phase is likelier than usual.", "Where empty 5f levels set the gap, that in r²SCAN can be far narrower than a hybrid functional's, and we haven't tested it against measurement.", "With spin–orbit coupling a gap in r²SCAN is usually too narrow, so it needn't be nearer the real one than the gap without."], "caution": "Some of these results are doubtful; see the notes after them.", "values": {"electron_mass_mₑ": 15, "electron_masses_by_direction_mₑ": {"in the ab plane": 9.7, "along c": "over 50"}, "electron_density_of_states_mass_mₑ": 11, "effective_density_of_conduction_states_at_300_K_per_cm3": 8.8e+20, "conduction_bottom_at": "zone-boundary point k = (0.5, 0.5, 0)", "distance_to_the_next_conduction_band_eV": 0.01, "hole_mass_mₑ": 5.2, "hole_masses_by_direction_mₑ": {"in the ab plane": 4.2, "along c": 11}, "hole_density_of_states_mass_mₑ": 6.0, "effective_density_of_valence_states_at_300_K_per_cm3": 3.7e+20, "valence_top_at": "near k = (0.04, 0.04, 0)", "distance_to_the_next_valence_band_eV": 0.06}, "structure": {"cell": {"a": 4.37, "c": 22.368}, "sites": [["K", "4e", 0, 0, 0.1953], ["Sr", "2a", 0, 0, 0], ["Pa", "4e", 0, 0, 0.4026], ["O", "2b", 0, 0, 0.5], ["O", "4e", 0, 0, 0.312], ["O", "8g", 0, 0.5, 0.0836]], "relaxed_in": "r²SCAN", "starting_structure": "a calculated one from the Alexandria database"}, "ground_state": {"method": "r²SCAN", "program": "dft", "energy_above_hull_meV_per_atom": 49, "magnetic_order": "none"}, "notes_on_the_results": {"notes": ["Electrons, whose edge lies at the zone-boundary point k = (0.5, 0.5, 0): 9.74 mₑ in the ab plane and 1900 along c, with a harmonic mean of 14.6. Their density-of-states mass, with all bands and valleys, is 10.7 mₑ. At the edge's own wavevector, the next band lies 0.07 eV higher. Among the states within 0.1 eV of the edge, that vertical distance falls to about 0.01 eV.", "HSE06 puts the conduction bottom at Γ, so the electrons' masses may differ from these.", "HSE06 puts the valence top at Γ, so the holes' masses may differ from these."], "on_the_method": {"known_error": "We have no test on bands as narrow as its electrons' and holes', whose masses depend strongly on the functional, and whose real carriers often hop as small polarons."}}, "run_times": {"this_property": ["r²SCAN single point with band energies, 2 runs (12 atoms, 49 k-points): 13 s (bands at 53 k-points) and 14 s (bands at 35 k-points) on 4 vCPUs (Intel Xeon).", "r²SCAN single point with band energies, 4 runs (12 atoms, 49 k-points): from 6 s (bands at 245 k-points) to 23 s (bands at 320 k-points) on 16 vCPUs, summing to 49 s.", "BoltzTraP2, band interpolation and Boltzmann transport (12 atoms, 13 bands, 458 irreducible k-points): 15 s on 4 vCPUs (Intel Xeon).", "Together these used 16 vCPU-minutes."]}}